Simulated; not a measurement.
{"formula": "AgZnPO4", "space_group": "P2_1", "property": "point defect", "of": {"defect": "C on O's site", "site": ["O", "2a", 0.3289, 0.4717, 0.163]}, "method": {"name": "HSE06 supercell at one k-point, with the atoms held where r²SCAN left them after a search in PBEsol, and corrected for its size", "program": "VASP 6.6.1, with our DFT code for the band gap and the permittivities, and pydefect 0.10.1 for the correction"}, "notes": ["VASP then ran HSE06 on six of the defect's structures and on the perfect cell, with the atoms held. Those are the states that were stable in r²SCAN or might become so, and the hybrid hasn't tested any other charge. The valence-band top is the perfect cell's highest level, moved by r²SCAN's step from its k-point to the true top, and the gap of 3.9 eV is HSE06's by our DFT code.", "Each charge's spin was chosen at a k-point that splits degenerate levels, and in PBEsol unless another came close there, so a higher one may be the true one. Only the nearest neighbours are listed, so longer bonds may be left out.", "The remaining notes are on the crystal's structure and ground state.", "r²SCAN puts Cu's and Ag's filled d levels too high, so such a compound's gap is typically 0.8 to 1.5 eV too narrow, and can close."], "caution": "Some of these results are doubtful; see the notes after them.", "structure": {"cell": {"a": 5.009, "b": 8.322, "c": 8.889, "beta": 90.42}, "sites": [["Ag", "2a", 0.0392, 0, -0.0018], ["Ag", "2a", 0.459, 0.0055, 0.5073], ["Zn", "2a", 0.0555, 0.6927, 0.6689], ["Zn", "2a", 0.4785, 0.6879, 0.171], ["P", "2a", 0.0211, 0.3098, 0.6652], ["P", "2a", 0.4368, 0.2979, 0.1655], ["O", "2a", 0.1574, 0.7789, 0.474], ["O", "2a", 0.1641, 0.8195, 0.1967], ["O", "2a", 0.1734, 0.4703, 0.6519], ["O", "2a", 0.2301, 0.1745, 0.6821], ["O", "2a", 0.2565, 0.798, 0.8266], ["O", "2a", 0.3243, 0.2101, 0.3039], ["O", "2a", 0.3289, 0.4717, 0.163], ["O", "2a", 0.3403, 0.2139, 0.0199]], "relaxed_in": "r²SCAN", "starting_structure": "a calculated one from the Alexandria database"}, "values": {"host_band_gap_eV": 3.89, "stable_charges": [2, 1, 0, -1, -2], "transition_levels": [{"charges": "+2/+1", "above_valence_band_eV": 0.74, "below_conduction_band_eV": 3.15}, {"charges": "+1/0", "above_valence_band_eV": 0.9, "below_conduction_band_eV": 2.99}, {"charges": "0/-1", "above_valence_band_eV": 2.58, "below_conduction_band_eV": 1.31}, {"charges": "-1/-2", "above_valence_band_eV": 3.24, "below_conduction_band_eV": 0.65}]}, "ground_state": {"method": "r²SCAN", "program": "our DFT code", "energy_above_hull_meV_per_atom": 9, "magnetic_order": "none"}, "notes_on_the_results": {"notes": ["Charges from +2 to −2 were calculated, in a supercell of 56 atoms whose images lie 9.7 Å apart. There, at one mean-value k-point, away from Γ, VASP relaxed 18 defect structures with PBEsol, and then, with r²SCAN, the best at each charge that the defect held. A relaxation stops, often at its first step in the second functional, once it is predicted to gain under 4 meV more in the first or 8 meV in the second, and that gain is counted. One that runs out of steps may have up to 50 meV left. The size correction (after Kumagai and Oba) uses a static permittivity of 8.0 to 8.6 by axis. Of two sites it is on the one that is lowest at a charge of −2, by 0.41 eV in PBEsol. Its other charges were started only there, and on another site its levels may differ. Of the eight sites that O has, only three were calculated.", "As the Fermi level rises through the gap, the defect's charge goes from +2 to +1, then 0, then −1, then −2. (+2/+1) lies 0.74 eV above the valence-band top and 3.15 eV below the conduction-band bottom. (+1/0) lies 0.90 eV above the valence-band top and 2.99 eV below the conduction-band bottom. (0/−1) lies 2.58 eV above the valence-band top and 1.31 eV below the conduction-band bottom. (−1/−2) lies 3.24 eV above the valence-band top and 0.65 eV below the conduction-band bottom.", "Counting from the valence-band top, the study from r²SCAN's energies, in the same gap, has (+2/+1) at 0.29 eV; (+1/0) at 1.24 eV; (0/−1) at 2.59 eV; (−1/−2) at 3.29 eV.", "At a charge of −2, it has 1 P at 1.68 Å, 1 Zn at 1.95 Å and 2 Ag at 2.17 to 2.22 Å, where O had 1 P at 1.54 Å, 1 Zn at 1.95 Å and 1 Ag at 2.34 Å, and lies 0.4 Å off the site, and one Ag atom has moved 1.3 Å towards the defect's site. At a charge of −1, with one unpaired electron and 46% of the atoms' spin on one C, it has 1 P at 1.71 Å, 1 Zn at 1.97 Å and 2 Ag at 2.18 Å, where O had 1 P at 1.54 Å, 1 Zn at 1.95 Å and 1 Ag at 2.34 Å, and lies 0.3 Å off the site, and one Ag atom has moved 1.2 Å towards the defect's site. At a charge of 0, with two unpaired electrons and 48% of the atoms' spin on one C, it has 1 P at 1.74 Å, 1 Zn at 1.99 Å and 2 Ag at 2.14 to 2.33 Å, where O had 1 P at 1.54 Å, 1 Zn at 1.95 Å and 1 Ag at 2.34 Å, and lies 0.8 Å off the site, and one O atom has moved 1.1 Å off its site. At a charge of +1, with one unpaired electron and 54% of the atoms' spin on one C, it has 1 P at 1.76 Å, 1 Zn at 2.04 Å and 2 Ag at 2.11 to 2.22 Å, where O had 1 P at 1.54 Å and 1 Zn at 1.95 Å, and lies 0.8 Å off the site, and 2 O atoms have moved 1.1 to 1.2 Å off their sites. At a charge of +2, it has 1 O at 1.38 Å, where O had 1 P at 1.54 Å and 1 Zn at 1.95 Å (of which 1 Zn is now 2.21 Å away and 1 P is now 1.78 Å away), and lies 0.7 Å off the site, and one O atom has moved 0.8 Å towards the defect's site.", "At a charge of +1, HSE06 leaves a force of 0.8 eV/Å, net of any in the perfect cell, on an atom, so that state might gain up to some tenths of an eV by relaxing.", "It didn't settle on every site, so a lower one may have been missed.", "The charge +1 is stable by only 0.08 eV, which is within this method's error, so it may not be stable at all. In the study in r²SCAN, the last hole at a charge of +2 is bound hardly more deeply, if at all, than one that traps itself in the perfect crystal, which gains 1.08 eV with its self-interaction avoided. So it may belong or pass to the host, and that charge may not be stable. HSE06 often makes so wide a gap too narrow, by a few tenths of an eV or, in the widest, by over 2 eV, so levels may lie further from one edge or both than is given, and one just inside the true gap may be missed.", "The remaining notes are on the crystal's structure and ground state.", "The crystal lies 9 meV per atom above another structure of this formula, a measured one (COD 2228075) in space group P2_1/c."], "on_the_method": {"known_error": "Only two deep acceptors' levels were checked, which were 0.06 and 0.13 eV deeper than measured."}}, "run_times": {"this_property": ["Our DFT code, r²SCAN single point (28 atoms, 24 k-points): 37 s on 4 vCPUs (Intel Xeon).", "Our DFT code, HSE06 single point with band energies (28 atoms, 45 k-points, bands at 4 k-points): 10 min on 16 vCPUs (Intel Xeon).", "Our DFT code, r²SCAN single point with band energies (28 atoms, 54 k-points, bands at 4 k-points): 16 s on 16 vCPUs (Intel Xeon).", "Our DFT code, r²SCAN DFPT Γ-point phonons, permittivity and Born charges with their ground state (28 atoms, 54 k-points, further k-points of its own for the field's response): 5.4 min on 16 vCPUs (Intel Xeon).", "pydefect, finite-size charge corrections, 28 runs: 2 to 3 s each on 4 vCPUs, summing to 66 s.", "Its runs, timed or not, include those on the perfect crystal, and the semilocal search for the defect's structures."]}}